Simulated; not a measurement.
{"formula": "EuYF5", "space_group": "C2/c", "property": "Mössbauer parameters", "of": {"nucleus": "151Eu"}, "method": {"name": "r²SCAN", "program": "dft", "known_error": "In our tests its isomer shifts missed 26 measured ones by 1.3 mm/s on average, of a range of 14."}, "notes": ["The parameters are for atoms at rest. Velocities are for the γ ray of 21.54 keV. The coupling is eQVzz, for the ground level's tabulated quadrupole moment Q of +903 mb (Stone, IAEA, INDC(NDS)-0833, 2021).", "The isomer shift is against EuF₃, from the density at the nucleus by a straight line that is fitted to the measured shifts of 26 sites. It spreads the shifts of Eu(II) about half as widely again as they are measured. For Eu(III) it has held only in oxides and a fluoride. Beside Cl and Br, r²SCAN left that ion partly divalent, and its shift 4 mm/s too low. We haven't compared this nucleus's calculated couplings with measured ones.", "Spin–orbit coupling is left out, which can move the gradients at and beside Eu. In our tests it moved some heavy elements' by next to nothing, and Bi's in Bi₂Se₃ by over half.", "The gradients are those of the magnetic state, whose order, uneven filling of the orbitals or slight distortion can give a site a gradient or an asymmetry that the structure's symmetry forbids.", "The remaining notes are on the crystal's structure and ground state.", "r²SCAN can make the volume of a compound of divalent Eu 5% too small.", "r²SCAN puts europium's filled 4f states too high, so the real gap may be much wider than r²SCAN's.", "r²SCAN can choose the wrong magnetic order, or give one to a crystal that really has none."], "caution": "The crystal's structure or ground state is in some doubt; see the notes after the results.", "structure": {"cell": {"a": 4.298, "b": 15.658, "c": 5.67, "beta": 93.07}, "sites": [["Eu", "4e", 0, 0.1759, 0.25], ["Y", "4e", 0, 0.4236, 0.25], ["F", "4e", 0, 0.8757, 0.25], ["F", "8f", 0.0094, 0.3102, 0.0008], ["F", "8f", 0.2346, 0.4617, 0.6027]], "relaxed_in": "r²SCAN", "starting_structure": "a guess, made by putting other elements into another crystal's structure, and relaxing or resizing it with learned potentials"}, "values": {"sites": {"Eu": {"isomer_shift_mm_per_s": -15.6, "quadrupole_coupling_mm_per_s": 11.0, "Vzz_1e21_V_per_m2": 8.75, "asymmetry": 0.38, "Vzz_axis": "at 59° to its shortest bond (to F)"}}}, "ground_state": {"method": "r²SCAN", "program": "dft", "energy_above_hull_meV_per_atom": 0, "magnetic_order": "ferromagnetic", "kind_of_order_is_decided_in_this_method": false}, "notes_on_the_results": {"notes": ["No hyperfine field is given, since in our tests at Eu and Gd its contact part was 3 to 8 times the whole measured field.", "The remaining notes are on the crystal's structure and ground state.", "The magnetic order is undecided, since the lowest states are too close to rank with confidence.", "The gap depends on the order: in r²SCAN and on the same k-points, another state, with opposed spins and no net moment, has a gap that is 0.09 eV wider."]}, "run_times": {"this_property": ["r²SCAN single point with electric field gradients (14 atoms, 240 k-points, spin-polarised): 43 s on 16 vCPUs (Intel Xeon)."]}}